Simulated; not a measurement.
{"formula": "CePu4Co3", "space_group": "P4/mbm", "property": "magnetic ground state among collinear orders", "method": {"name": "r²SCAN", "program": "dft", "known_error": "On compounds of Ce, Yb and the actinides in our tests, it told rightly whether a magnet has a net moment or is an antiferromagnet in 29 of 41, and gave moments to 30 of 43 that have no magnetic order."}, "notes": ["The moments are spins alone, and a site's is that within a sphere whose radius is about 0.4 of its atom's shortest bond.", "A label such as Pu2 counts that element's sites, in the structure's order.", "The values with spin–orbit coupling rest on a further run, with no atom moved and the spins started along c. All the others leave it out. A small change in an actinide's spin doesn't show that the coupling matters little.", "Moments that are too large can reverse the polarisation's sign, as they do in iron.", "r²SCAN leaves the 4f electron of trivalent Ce at the Fermi level, which can make an insulator a metal. A partly filled 4f shell has several states in r²SCAN, and a calculation can end in one that is up to 0.1 eV per atom above the lowest. r²SCAN puts the magnetic metals Cr, Fe and Co too low in energy beside many of their compounds, so one that has been made can seem unstable, most of all where that element is among its competing phases.", "A partly filled 5f shell has several states in r²SCAN, and a calculation can end in one that is up to 0.1 eV per atom above the lowest, with another gap and another ranking of the magnetic orders. In our tests, r²SCAN's volumes for metals with moments on plutonium ran from 6% too small to 10% too large. An order of the 5f electrons can distort a crystal far more here than it really does: in our tests it strained a cubic one by 3.5%.", "The moments on plutonium are the spins alone, without the orbital moment, which opposes the spin and is usually as large or larger. The real moments on plutonium, and their order, may be quite different, and in many such metals they vanish. With five 5f electrons plutonium's real moment is about 1 μB at most, and with six it is zero, so a larger spin here doesn't mean a larger real moment.", "In our tests r²SCAN made most magnetic metals' net moments too large, a few by over half. A weak moment can be several times too large, and even a large one may not be real.", "DFT can miss strong correlation in the 5f bands of plutonium, so the real states at the Fermi level may be quite different."], "caution": "Some of these results are doubtful; see the notes after them.", "structure": {"cell": {"a": 10.481, "c": 5.897}, "sites": [["Ce", "4f", 0, 0.5, 0.2461], ["Pu", "8i", 0.0666, 0.2212, 0], ["Pu", "8j", 0.1058, 0.7992, 0.5], ["Co", "4e", 0, 0, 0.2559], ["Co", "4g", 0.178, 0.678, 0], ["Co", "4h", 0.3706, 0.8706, 0.5]], "relaxed_in": "r²SCAN", "starting_structure": "a measured one from the Crystallography Open Database"}, "values": {"magnetic_order": "ferrimagnetic", "kind_of_order_is_decided_in_this_method": false, "net_moment_μB_per_formula_unit": 0.31, "magnetisation_T": 0.023, "site_moments_μB": {"Ce": -0.11, "Pu2": 4.73, "Pu1": -4.65, "Co1": -0.55, "Co3": -0.22, "Co2": 1.11}, "spin_polarisation_at_fermi_level_percent": -23, "with_spin_orbit": {"sizes_of_spin_moments_μB": {"Pu": 4.44, "Co": {"from": 0.22, "to": 1.08}}, "net_spin_moment_μB_per_formula_unit": 0.34}, "without_it_on_the_same_k_points": {"sizes_of_spin_moments_μB": {"Pu": 4.69, "Co": {"from": 0.23, "to": 1.11}}, "net_spin_moment_μB_per_formula_unit": 0.29}, "list_of_orders": [{"order": "parallel spins on Ce and Pu with Co opposed (0.6 μB on Ce)", "energy_meV_per_magnetic_atom": 0}, {"order": "the ground state's order (spins opposed in none of the Pu–Pu pairs at 3.00 Å, none at 3.40 Å and all at 3.51 Å)", "energy_meV_per_magnetic_atom": 10.4}, {"order": "spins opposed in all of the Pu–Pu pairs at 3.00 Å, none at 3.40 Å and none at 3.51 Å", "energy_meV_per_magnetic_atom": 28}, {"order": "spins opposed in all of the Pu–Pu pairs at 3.00 Å, all at 3.40 Å and none at 3.51 Å", "energy_meV_per_magnetic_atom": 44}]}, "ground_state": {"method": "r²SCAN", "program": "dft", "energy_above_hull_meV_per_atom": 92}, "notes_on_the_results": {"notes": ["By their coarse meshes of k-points, the list's energies can be several meV off.", "The polarisation is averaged over about 0.1 eV, and is negative since it favours the minority spin.", "The crystal's relaxation began in space group I4/mcm with 16 atoms in the primitive cell, and didn't keep that symmetry.", "The magnetic order is undecided, since the lowest states are too close to rank with confidence. One of them has a net moment of 21.1 μB per formula unit, and the values are for another. Spins are opposed in all of the Co2–Pu1 pairs at 2.71 Å and in all at 2.77 Å.", "This is the lowest state found from 18 collinear starts. The list's distances and energies, per magnetic atom, are from rougher runs with fewer k-points, on the structure relaxed from parallel spins. With the two compared states relaxed and with the full k-points, this state lies 0.6 meV per magnetic atom below the state whose large Ce and Pu spins are parallel. The list leaves out further states, from +52 up. The atoms that count as magnetic here are all of the Pu and 2/3 of the Co.", "This order ends lower than in the list, after a relaxation that strains the crystal by up to 2.0% and shifts atoms by up to 0.40 Å."]}}